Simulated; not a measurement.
{"formula": "CsRb2CuCl5", "space_group": "Ibam", "property": "relaxed structure and formation energy", "method": {"name": "r²SCAN+rVV10", "program": "dft"}, "notes": ["A learned potential took the relaxation's first steps, and DFT finished it. No distortion of lower symmetry was looked for, except any that an order of spins or orbitals brings, so the crystal may be unstable against one.", "The hull is built from a list of measured and predicted phases of these elements, in the same method. Most of those were relaxed by a learned potential and then loosely by DFT, which in a few left the potential's cell as it was.", "In our tests the cohesive energies of 22 transition metals missed by 0.4 eV per atom on average, and a compound carries its elements' errors in proportion.", "A label such as Cl1 counts that element's sites, in the structure's order.", "The formation energy is relative to bcc Cs, bcc Rb, fcc Cu and Cl₂ molecules.", "Our list of phases has no other structure of this formula, so none was compared.", "Without a U, the gap in r²SCAN+rVV10 of a compound with moments on an open d shell can be several times too narrow.", "r²SCAN+rVV10 can choose the wrong magnetic order, or give one to a crystal that really has none."], "caution": "Some of these results are doubtful; see the notes after them.", "values": {"formation_energy_eV_per_atom": -1.828, "energy_above_hull_meV_per_atom": 11, "cohesive_energy_eV_per_atom": 3.29, "band_gap_eV": 0.68, "gap_is_direct": false, "least_direct_gap_eV": 0.71, "density_g_per_cm3": 3.31, "volume_Å3_per_atom": 30.38, "magnetic_order": "ferromagnetic", "kind_of_order_is_decided_in_this_method": false, "net_moment_μB_per_formula_unit": 1.0, "dimensions_of_bonding": 3, "is_polar": false, "nearest_neighbours_Å": {"Cu–Cl": 2.24, "Rb–Cl": 3.19, "Cs–Cl": 3.59}, "neighbours": {"Cs": "10 Cl (6 at 3.59 and 4 at 3.77 Å)", "Rb": "8 Cl at 3.19 to 3.56 Å", "Cu": "4 Cl at 2.24 Å [CuCl₄ tetrahedron, angles 100 to 124°]", "Cl1": "4 Rb (2 at 3.19 and 2 at 3.34 Å) and 2 Cs at 3.59 Å", "Cl2": "1 Cu at 2.24 Å, 3 Rb (1 at 3.25, 1 at 3.28 and 1 at 3.56 Å) and 2 Cs at 3.59 and 3.77 Å"}, "lowest_mixture_of_other_formulas": [{"formula": "Cs2CuCl4", "space_group": "Cmce", "share_of_atoms": 0.389, "formation_energy_eV_per_atom": -1.732, "structure_is_by_analogy": true}, {"formula": "Rb2CuCl4", "space_group": "Cmce", "share_of_atoms": 0.389, "formation_energy_eV_per_atom": -1.693, "structure_is_from": "the Materials Project"}, {"formula": "RbCl", "space_group": "Pm-3m", "share_of_atoms": 0.222, "formation_energy_eV_per_atom": -2.282, "structure_is_from": "the Materials Project"}], "energy_above_that_mixture_meV_per_atom": 11}, "structure": {"cell": {"a": 8.526, "b": 8.939, "c": 14.35}, "sites": [["Cs", "4a", 0, 0, 0.25], ["Rb", "8j", 0.1675, 0.3373, 0], ["Cu", "4b", 0.5, 0, 0.25], ["Cl", "4c", 0, 0, 0], ["Cl", "16k", 0.1231, 0.3484, 0.35]], "relaxed_in": "r²SCAN+rVV10", "before_relaxation": {"source": "a calculated one from the Alexandria database", "space_group": "I4/mcm", "cell": {"a": 9.022, "c": 14.648}, "sites": [["Cs", "4a", 0, 0, 0.25], ["Rb", "8h", 0.1669, 0.6669, 0], ["Cu", "4b", 0, 0.5, 0.25], ["Cl", "4c", 0, 0, 0], ["Cl", "16l", 0.1351, 0.6351, 0.3505]]}}, "notes_on_the_results": {"notes": ["The lowest orders that were compared lie within 1 meV per magnetic atom of each other, so in this method the crystal would order only below about 10 K, if at all, unless other pairs of spins couple more strongly.", "The crystal's relaxation began in space group I4/mcm with 18 atoms in the primitive cell, and didn't keep that symmetry.", "The Cs₂CuCl₄ in the mixture lies 13 meV per atom below a measured form, which is in space group Pnma (COD 4124510).", "The RbCl in the mixture lies 5 meV per atom below its usual form, which is in space group Fm-3m (COD 9009736).", "The magnetic order is undecided, since the lowest states are too close to rank with confidence.", "The gap depends on the order: in r²SCAN+rVV10 and on the same k-points, another state, with opposed spins and no net moment, has a gap that is 0.06 eV wider.", "The starting structure's symmetry leaves electrons in a partly filled degenerate level, so strains that split it were tried too, and led to this state.", "The band gap is indirect, from Γ to a point near k = (0.54, 0, 0). Both edges of the gap belong to the minority spin. The least direct gap within one spin lies at a point near k = (0.39, 0, 0). Here k is in the reciprocal axes of the conventional cell."], "on_the_method": {"known_error": "On compounds with a large volume per atom in our tests, it missed measured formation enthalpies by 0.06 eV per atom and volumes by 1.7% on average. Its competing phases and elements may have used any of our builds. Put on one zero, their energies agreed within 0.13 meV per atom in nine of ten, but about one magnetic run in fifty ended in another state."}}, "run_times": {"relaxation_and_ground_state": ["The learned potential PET-MAD, first guess at the structure, which DFT may not use (18 atoms): 16 s on 4 vCPUs (Intel Xeon).", "r²SCAN+rVV10 single point, 2 runs (18 atoms, spin-polarised): 39 s (32 k-points, light settings) and 74 s (16 k-points) on 4 vCPUs (Intel Xeon).", "r²SCAN+rVV10 single point, 6 runs (spin-polarised): from 21 s (18 atoms, 4×4×4 k-mesh, light settings) to 89 s (18 atoms, 75 k-points, light settings) on 16 vCPUs (Intel Xeon), summing to 5.0 min.", "r²SCAN+rVV10 relaxation (18 atoms, 75 k-points, spin-polarised, 5 steps): 3.3 min on 16 vCPUs (Intel Xeon).", "r²SCAN+rVV10 single point (18 atoms, 75 k-points, light settings): 13 s on 4 vCPUs (Intel Xeon).", "r²SCAN+rVV10 single point, 13 runs (spin-polarised): from 11 s (18 atoms, 32 k-points, light settings) to 57 s (36 atoms, 32 k-points, light settings) on 16 vCPUs (Intel Xeon), summing to 6.2 min.", "r²SCAN+rVV10 relaxation, 2 runs (spin-polarised): 31 s (18 atoms, 32 k-points, 7 steps) and 92 s (36 atoms, 16 k-points, 5 steps) on 16 vCPUs (Intel Xeon).", "r²SCAN+rVV10 single point with band energies, 2 runs (18 atoms, 72 k-points, spin-polarised): 19 s (bands at 21 k-points) and 33 s (bands at 66 k-points) on 16 vCPUs (Intel Xeon).", "Together these used 4.8 vCPU-hours."]}}